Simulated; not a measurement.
{"material": "amorphous Hf₀.₉La₀.₁O₁.₉₅ on 4H-SiC", "family": "amorphous insulators on GaN and silicon carbide", "design": {"channel": "4H-SiC", "host": "Hf", "guest": "La", "share": 0.1, "nitrogen": 0}, "what": "one periodic stack of amorphous Hf₀.₉La₀.₁O₁.₉₅ and 4H-SiC(0001), with two interfaces", "formula": "Hf32La4C120H24O82Si120", "method": "Quenched from the melt with the learned potential PET-MAD, and partly relaxed in r²SCAN with the channel's inner planes held. The barriers use this stack's line-up, HSE06 edges for the channel, and dielectric-dependent PBE0 edges for the vibrating glass. The channel is two mirrored halves, whose backs are capped with hydrogen and face each other across a gap.", "check_against_measurements": {"summary": "Barriers for holes were compared with 18 photoemission values from three groups, mostly of simple oxides on GaN. A change of insulator within one group's values was 0.63 eV off, against 1.03 eV for predicting no change, but among the metal oxides alone it was hardly better than predicting no change. Barriers for electrons failed the same check (1.6 eV off, no better than no change), and oxynitrides, the interface's own dipole and the other properties are unchecked.", "properties": {"barrier for holes": {"bar": "missed, with an error in a change of 0.63 eV, where 0.5 was allowed and predicting no change gives 1.03", "least_change_taken_as_resolved": "0.65 eV"}}, "failed": {"barrier for electrons": "an error in a change of 1.63 eV, against a bar of 0.50 and 1.60 for predicting no change"}}, "known_limit": "Against 12 measured cases on GaN and SiC, ten of this method's conduction edges were within about 0.8 eV, as often high as low. MgO's was about 3 eV too low, and that of an oxide of Al and Ti 1.5 eV too high. So a change in the barrier for electrons between insulators was no better than predicting none.", "caveats": ["By our own rule, a cell is partly crystallised if its cations' strongest Bragg peak is over half a perfect crystal's. Glassy ones have 0.15 to 0.4 of it, and some lie between.", "The hybrid's gaps of these glasses can miss those of real films by about 2 eV either way. Silica's is 9.9 eV against a measured 8.9 (Afanas'ev and Stesmans, 2000), and MgO's barriers on GaN are 2.3 eV for holes and 0.1 for electrons, against a measured 1.2 and 2.8 (Supardan and colleagues, 2019)."], "against_photoemission": "This very pair wasn't compared. In the check's HfO₂ on 4H-SiC, the insulator's conduction edge over the channel's valence edge is 0.23 eV above one group's measured value, and the barrier for holes is 0.57 eV above one group's measured value. This design may miss by another amount.", "quench_ps": 13.8, "partly_crystallised": false, "strongest_bragg_peak_of_the_cations": 0.301, "barriers_ev": {"electrons": 0.847, "holes": 2.093}, "r2scan_gap_at_one_k_point_ev": 2.485, "largest_force_left_ev_angstrom": 0.031, "structure_from_learned_potential": {"lattice_angstrom": [[9.228, 5.328, 0.0], [-9.228, 5.328, 0.0], [0.0, 0.0, 46.35]], "sites_fractional": [["Si", 0.9993, 0.5016, 0.5927], ["Si", 0.1639, 0.8341, 0.5927], ["Si", 0.9983, 0.0018, 0.5912], ["Si", 0.165, 0.335, 0.5914], ["Si", 0.3317, 0.6697, 0.5922], ["Si", 0.3301, 0.1698, 0.5909], ["Si", 0.5018, 0.5044, 0.592], ["Si", 0.6646, 0.8346, 0.5905], ["Si", 0.4969, 0.0014, 0.591], ["Si", 0.6677, 0.3362, 0.5908], ["Si", 0.832, 0.668, 0.5919], ["Si", 0.8295, 0.1644, 0.593], ["C", 0.1649, 0.6683, 0.5785], ["C", 0.3297, 0.001, 0.5783], ["C", 0.1651, 0.1691, 0.5775], ["C", 0.3332, 0.5032, 0.5785], ["C", 0.4968, 0.835, 0.5778], ["C", 0.4991, 0.3355, 0.5781], ["C", 0.6673, 0.6688, 0.5776], ["C", 0.8321, 0.0012, 0.5777], ["C", 0.6649, 0.167, 0.578], ["C", 0.8343, 0.5022, 0.5782], ["C", 0.9992, 0.8343, 0.5783], ["C", 0.9964, 0.3336, 0.5789], ["Si", 0.1662, 0.6669, 0.5374], ["Si", 0.3323, 0.9998, 0.5372], ["Si", 0.1664, 0.1672, 0.5369], ["Si", 0.3334, 0.5008, 0.5374], ["Si", 0.499, 0.8334, 0.537], ["Si", 0.4997, 0.3338, 0.5371], ["Si", 0.667, 0.6669, 0.537], ["Si", 0.8332, 0.0004, 0.5371], ["Si", 0.6665, 0.1665, 0.5372], ["Si", 0.8339, 0.5005, 0.5372], ["Si", 0.9998, 0.8332, 0.5373], ["Si", 0.999, 0.3334, 0.5376], ["C", 0.1667, 0.5, 0.5235], ["C", 0.3333, 0.8333, 0.5235], ["C", 0.1667, 1.0, 0.5235], ["C", 0.3333, 0.3333, 0.5235], ["C", 0.5, 0.6667, 0.5235], ["C", 0.5, 0.1667, 0.5235], ["C", 0.6667, 0.5, 0.5235], ["C", 0.8333, 0.8333, 0.5235], ["C", 0.6667, 1.0, 0.5235], ["C", 0.8333, 0.3333, 0.5235], ["C", 0.0, 0.6667, 0.5235], ["C", 0.0, 0.1667, 0.5235], ["Si", 0.1667, 0.5, 0.4826], ["Si", 0.3333, 0.8333, 0.4826], ["Si", 0.1667, 1.0, 0.4826], ["Si", 0.3333, 0.3333, 0.4826], ["Si", 0.5, 0.6667, 0.4826], ["Si", 0.5, 0.1667, 0.4826], ["Si", 0.6667, 0.5, 0.4826], ["Si", 0.8333, 0.8333, 0.4826], ["Si", 0.6667, 1.0, 0.4826], ["Si", 0.8333, 0.3333, 0.4826], ["Si", 0.0, 0.6667, 0.4826], ["Si", 0.0, 0.1667, 0.4826], ["C", 0.1667, 0.6667, 0.469], ["C", 0.3333, 0.0, 0.469], ["C", 0.1667, 0.1667, 0.469], ["C", 0.3333, 0.5, 0.469], ["C", 0.5, 0.8333, 0.469], ["C", 0.5, 0.3333, 0.469], ["C", 0.6667, 0.6667, 0.469], ["C", 0.8333, 0.0, 0.469], ["C", 0.6667, 0.1667, 0.469], ["C", 0.8333, 0.5, 0.469], ["C", 0.0, 0.8333, 0.469], ["C", 0.0, 0.3333, 0.469], ["Si", 0.1667, 0.6667, 0.4283], ["Si", 0.3333, 0.0, 0.4283], ["Si", 0.1667, 0.1667, 0.4283], ["Si", 0.3333, 0.5, 0.4283], ["Si", 0.5, 0.8333, 0.4283], ["Si", 0.5, 0.3333, 0.4283], ["Si", 0.6667, 0.6667, 0.4283], ["Si", 0.8333, 0.0, 0.4283], ["Si", 0.6667, 0.1667, 0.4283], ["Si", 0.8333, 0.5, 0.4283], ["Si", 0.0, 0.8333, 0.4283], ["Si", 0.0, 0.3333, 0.4283], ["C", 1.0, 0.5, 0.4148], ["C", 0.1667, 0.8333, 0.4148], ["C", 0.0, 0.0, 0.4148], ["C", 0.1667, 0.3333, 0.4148], ["C", 0.3333, 0.6667, 0.4148], ["C", 0.3333, 0.1667, 0.4148], ["C", 0.5, 0.5, 0.4148], ["C", 0.6667, 0.8333, 0.4148], ["C", 0.5, 1.0, 0.4148], ["C", 0.6667, 0.3333, 0.4148], ["C", 0.8333, 0.6667, 0.4148], ["C", 0.8333, 0.1667, 0.4148], ["Si", 1.0, 0.5, 0.374], ["Si", 0.1667, 0.8333, 0.374], ["Si", 0.0, 0.0, 0.374], ["Si", 0.1667, 0.3333, 0.374], ["Si", 0.3333, 0.6667, 0.374], ["Si", 0.3333, 0.1667, 0.374], ["Si", 0.5, 0.5, 0.374], ["Si", 0.6667, 0.8333, 0.374], ["Si", 0.5, 1.0, 0.374], ["Si", 0.6667, 0.3333, 0.374], ["Si", 0.8333, 0.6667, 0.374], ["Si", 0.8333, 0.1667, 0.374], ["C", 0.1667, 0.6667, 0.3603], ["C", 0.3333, 0.0, 0.3603], ["C", 0.1667, 0.1667, 0.3603], ["C", 0.3333, 0.5, 0.3603], ["C", 0.5, 0.8333, 0.3603], ["C", 0.5, 0.3333, 0.3603], ["C", 0.6667, 0.6667, 0.3603], ["C", 0.8333, 0.0, 0.3603], ["C", 0.6667, 0.1667, 0.3603], ["C", 0.8333, 0.5, 0.3603], ["C", 0.0, 0.8333, 0.3603], ["C", 0.0, 0.3333, 0.3603], ["H", 0.1667, 0.6667, 0.3373], ["H", 0.3333, 0.0, 0.3373], ["H", 0.1667, 0.1667, 0.3373], ["H", 0.3333, 0.5, 0.3373], ["H", 0.5, 0.8333, 0.3373], ["H", 0.5, 0.3333, 0.3373], ["H", 0.6667, 0.6667, 0.3373], ["H", 0.8333, 0.0, 0.3373], ["H", 0.6667, 0.1667, 0.3373], ["H", 0.8333, 0.5, 0.3373], ["H", 0.0, 0.8333, 0.3373], ["H", 0.0, 0.3333, 0.3373], ["Si", 0.9998, 0.5015, 0.9991], ["Si", 0.1674, 0.8349, 0.0001], ["Si", 0.0008, 0.0042, 0.0001], ["Si", 0.1696, 0.3376, 0.0015], ["Si", 0.3312, 0.6673, 0.0001], ["Si", 0.3363, 0.1674, 0.0], ["Si", 0.4988, 0.4984, 0.9989], ["Si", 0.6637, 0.8304, 0.0003], ["Si", 0.5028, 0.0009, 0.0002], ["Si", 0.6675, 0.334, 0.0002], ["Si", 0.836, 0.6689, 0.0006], ["Si", 0.8377, 0.1714, 0.9989], ["C", 0.1657, 0.6681, 0.0134], ["C", 0.3354, 0.0009, 0.0132], ["C", 0.1689, 0.168, 0.0135], ["C", 0.3362, 0.5032, 0.0135], ["C", 0.4995, 0.8335, 0.0137], ["C", 0.5, 0.3338, 0.0132], ["C", 0.6658, 0.665, 0.0133], ["C", 0.8327, 0.0012, 0.0122], ["C", 0.6698, 0.1676, 0.0132], ["C", 0.8336, 0.5009, 0.0134], ["C", 0.0019, 0.8376, 0.0134], ["C", 0.0008, 0.3351, 0.0136], ["Si", 0.1663, 0.6668, 0.0542], ["Si", 0.3337, 0.0001, 0.0543], ["Si", 0.1671, 0.1666, 0.0544], ["Si", 0.3343, 0.5009, 0.0543], ["Si", 0.4998, 0.8333, 0.0544], ["Si", 0.4999, 0.3336, 0.0542], ["Si", 0.666, 0.6659, 0.0542], ["Si", 0.8332, 0.0004, 0.054], ["Si", 0.6676, 0.1668, 0.0542], ["Si", 0.8334, 0.5001, 0.0542], ["Si", 0.0004, 0.8342, 0.0543], ["Si", 0.9996, 0.3336, 0.0543], ["C", 0.1667, 0.5, 0.0678], ["C", 0.3333, 0.8333, 0.0678], ["C", 0.1667, 1.0, 0.0678], ["C", 0.3333, 0.3333, 0.0678], ["C", 0.5, 0.6667, 0.0678], ["C", 0.5, 0.1667, 0.0678], ["C", 0.6667, 0.5, 0.0678], ["C", 0.8333, 0.8333, 0.0678], ["C", 0.6667, 1.0, 0.0678], ["C", 0.8333, 0.3333, 0.0678], ["C", 0.0, 0.6667, 0.0678], ["C", 0.0, 0.1667, 0.0678], ["Si", 0.1667, 0.5, 0.1086], ["Si", 0.3333, 0.8333, 0.1086], ["Si", 0.1667, 1.0, 0.1086], ["Si", 0.3333, 0.3333, 0.1086], ["Si", 0.5, 0.6667, 0.1086], ["Si", 0.5, 0.1667, 0.1086], ["Si", 0.6667, 0.5, 0.1086], ["Si", 0.8333, 0.8333, 0.1086], ["Si", 0.6667, 1.0, 0.1086], ["Si", 0.8333, 0.3333, 0.1086], ["Si", 0.0, 0.6667, 0.1086], ["Si", 0.0, 0.1667, 0.1086], ["C", 0.1667, 0.6667, 0.1223], ["C", 0.3333, 0.0, 0.1223], ["C", 0.1667, 0.1667, 0.1223], ["C", 0.3333, 0.5, 0.1223], ["C", 0.5, 0.8333, 0.1223], ["C", 0.5, 0.3333, 0.1223], ["C", 0.6667, 0.6667, 0.1223], ["C", 0.8333, 0.0, 0.1223], ["C", 0.6667, 0.1667, 0.1223], ["C", 0.8333, 0.5, 0.1223], ["C", 0.0, 0.8333, 0.1223], ["C", 0.0, 0.3333, 0.1223], ["Si", 0.1667, 0.6667, 0.163], ["Si", 0.3333, 0.0, 0.163], ["Si", 0.1667, 0.1667, 0.163], ["Si", 0.3333, 0.5, 0.163], ["Si", 0.5, 0.8333, 0.163], ["Si", 0.5, 0.3333, 0.163], ["Si", 0.6667, 0.6667, 0.163], ["Si", 0.8333, 0.0, 0.163], ["Si", 0.6667, 0.1667, 0.163], ["Si", 0.8333, 0.5, 0.163], ["Si", 0.0, 0.8333, 0.163], ["Si", 0.0, 0.3333, 0.163], ["C", 1.0, 0.5, 0.1764], ["C", 0.1667, 0.8333, 0.1764], ["C", 0.0, 0.0, 0.1764], ["C", 0.1667, 0.3333, 0.1764], ["C", 0.3333, 0.6667, 0.1764], ["C", 0.3333, 0.1667, 0.1764], ["C", 0.5, 0.5, 0.1764], ["C", 0.6667, 0.8333, 0.1764], ["C", 0.5, 1.0, 0.1764], ["C", 0.6667, 0.3333, 0.1764], ["C", 0.8333, 0.6667, 0.1764], ["C", 0.8333, 0.1667, 0.1764], ["Si", 1.0, 0.5, 0.2173], ["Si", 0.1667, 0.8333, 0.2173], ["Si", 0.0, 0.0, 0.2173], ["Si", 0.1667, 0.3333, 0.2173], ["Si", 0.3333, 0.6667, 0.2173], ["Si", 0.3333, 0.1667, 0.2173], ["Si", 0.5, 0.5, 0.2173], ["Si", 0.6667, 0.8333, 0.2173], ["Si", 0.5, 1.0, 0.2173], ["Si", 0.6667, 0.3333, 0.2173], ["Si", 0.8333, 0.6667, 0.2173], ["Si", 0.8333, 0.1667, 0.2173], ["C", 0.1667, 0.6667, 0.2309], ["C", 0.3333, 0.0, 0.2309], ["C", 0.1667, 0.1667, 0.2309], ["C", 0.3333, 0.5, 0.2309], ["C", 0.5, 0.8333, 0.2309], ["C", 0.5, 0.3333, 0.2309], ["C", 0.6667, 0.6667, 0.2309], ["C", 0.8333, 0.0, 0.2309], ["C", 0.6667, 0.1667, 0.2309], ["C", 0.8333, 0.5, 0.2309], ["C", 0.0, 0.8333, 0.2309], ["C", 0.0, 0.3333, 0.2309], ["H", 0.1667, 0.6667, 0.254], ["H", 0.3333, 0.0, 0.254], ["H", 0.1667, 0.1667, 0.254], ["H", 0.3333, 0.5, 0.254], ["H", 0.5, 0.8333, 0.254], ["H", 0.5, 0.3333, 0.254], ["H", 0.6667, 0.6667, 0.254], ["H", 0.8333, 0.0, 0.254], ["H", 0.6667, 0.1667, 0.254], ["H", 0.8333, 0.5, 0.254], ["H", 0.0, 0.8333, 0.254], ["H", 0.0, 0.3333, 0.254], ["O", 0.1279, 0.2663, 0.8554], ["Hf", 0.1778, 0.4853, 0.6546], ["Hf", 0.4961, 0.387, 0.8376], ["O", 0.6329, 0.9776, 0.8598], ["Hf", 0.5082, 0.1983, 0.651], ["O", 0.4884, 0.0041, 0.6271], ["O", 0.3288, 0.869, 0.707], ["O", 0.5125, 0.199, 0.9146], ["O", 0.5086, 0.8149, 0.671], ["O", 0.1491, 0.171, 0.6876], ["O", 0.1636, 0.3411, 0.6265], ["Hf", 0.4056, 0.1042, 0.7939], ["O", 0.1718, 0.3103, 0.7973], ["O", 0.0837, 0.3985, 0.9095], ["La", 0.085, 0.6288, 0.9236], ["Hf", 0.723, 0.9096, 0.8901], ["Hf", 0.5555, 0.5299, 0.7718], ["O", 0.166, 0.6672, 0.6737], ["O", 0.8151, 0.1473, 0.628], ["La", 0.7932, 0.3733, 0.7808], ["O", 0.4219, 0.9948, 0.7586], ["O", 0.6493, 0.8132, 0.9649], ["O", 0.2104, 0.1992, 0.921], ["O", 0.7699, 0.8041, 0.858], ["O", 0.6794, 0.3974, 0.8443], ["Hf", 0.1303, 0.7123, 0.7177], ["O", 0.3234, 0.0332, 0.6715], ["O", 0.3282, 0.6746, 0.9649], ["O", 0.1206, 0.8848, 0.9045], ["O", 0.9074, 0.5624, 0.6977], ["O", 0.0991, 0.9771, 0.8526], ["La", 0.3132, 0.9614, 0.8683], ["O", 0.1164, 0.7325, 0.8564], ["Hf", 0.4497, 0.8079, 0.7657], ["O", 0.6102, 0.1491, 0.8035], ["O", 0.0482, 0.382, 0.6863], ["O", 0.6588, 0.318, 0.9653], ["O", 0.5754, 0.5826, 0.8178], ["O", 0.6536, 0.8325, 0.6252], ["O", 0.7492, 0.5252, 0.7547], ["Hf", 0.7164, 0.0629, 0.823], ["O", 0.8494, 0.1826, 0.9622], ["La", 0.7731, 0.8456, 0.7199], ["Hf", 0.7002, 0.684, 0.9382], ["Hf", 0.1697, 0.4544, 0.7712], ["O", 0.3967, 0.5911, 0.7739], ["O", 0.6015, 0.8726, 0.7998], ["O", 0.5731, 0.8511, 0.7347], ["Hf", 0.3386, 0.348, 0.704], ["O", 0.5156, 0.5185, 0.6269], ["O", 0.9109, 0.1087, 0.8986], ["O", 0.6373, 0.9988, 0.9179], ["Hf", 0.7519, 0.7897, 0.8122], ["O", 0.0085, 0.0214, 0.9634], ["O", 0.7203, 0.7367, 0.7709], ["O", 0.652, 0.2621, 0.732], ["Hf", 0.4691, 0.8194, 0.9365], ["O", 0.2221, 0.6614, 0.7494], ["O", 0.9724, 0.059, 0.7406], ["O", 0.5641, 0.7297, 0.9117], ["O", 0.0081, 0.0077, 0.626], ["Hf", 0.9732, 0.2818, 0.8731], ["O", 0.1614, 0.8322, 0.6291], ["Hf", 0.1538, 0.9982, 0.9401], ["Hf", 0.1379, 0.0282, 0.658], ["O", 0.5792, 0.0919, 0.678], ["O", 0.3242, 0.8045, 0.909], ["O", 0.3241, 0.674, 0.6282], ["O", 0.0101, 0.5133, 0.6289], ["O", 0.9138, 0.7368, 0.8195], ["O", 0.6452, 0.4935, 0.921], ["O", 0.9995, 0.5043, 0.9645], ["Hf", 0.7097, 0.0064, 0.6602], ["O", 0.3362, 0.1617, 0.9637], ["O", 0.3051, 0.9001, 0.8142], ["O", 0.8126, 0.0871, 0.6982], ["O", 0.6666, 0.3342, 0.6261], ["O", 0.1846, 0.0513, 0.7875], ["O", 0.8851, 0.593, 0.8891], ["Hf", 0.4372, 0.3266, 0.929], ["O", 0.509, 0.3345, 0.7907], ["O", 0.8423, 0.6823, 0.9656], ["O", 0.3284, 0.1584, 0.7287], ["O", 0.4979, 0.4897, 0.9629], ["Hf", 0.0978, 0.7315, 0.8147], ["O", 0.0614, 0.545, 0.7983], ["Hf", 0.1154, 0.1365, 0.8236], ["O", 0.6717, 0.606, 0.6885], ["Hf", 0.0421, 0.2335, 0.9354], ["O", 0.8383, 0.664, 0.6274], ["O", 0.8632, 0.2624, 0.8376], ["O", 0.0638, 0.8266, 0.7404], ["Hf", 0.6992, 0.408, 0.8871], ["O", 0.3281, 0.1687, 0.627], ["Hf", 0.3507, 0.854, 0.6609], ["Hf", 0.9886, 0.239, 0.7171], ["O", 0.9622, 0.3407, 0.7522], ["O", 0.1652, 0.8463, 0.9643], ["O", 0.7955, 0.3003, 0.9025], ["Hf", 0.6726, 0.1815, 0.9368], ["O", 0.8897, 0.0194, 0.8161], ["O", 0.5045, 0.4622, 0.7314], ["O", 0.1713, 0.341, 0.9667], ["O", 0.2058, 0.3539, 0.7346], ["Hf", 0.9494, 0.7943, 0.8717], ["Hf", 0.971, 0.6574, 0.6565], ["Hf", 0.6952, 0.461, 0.7135], ["O", 0.8488, 0.8267, 0.9106], ["Hf", 0.5794, 0.6699, 0.6581], ["O", 0.0358, 0.8399, 0.6791], ["Hf", 0.1365, 0.032, 0.7464], ["Hf", 0.4702, 0.0923, 0.7164], ["O", 0.3611, 0.5062, 0.6763], ["O", 0.7681, 0.8614, 0.6715], ["O", 0.5125, 0.0007, 0.9644], ["O", 0.4751, 0.3756, 0.8811], ["O", 0.5121, 0.3063, 0.6872], ["O", 0.3487, 0.1728, 0.8329]]}, "structure_after_r2scan": {"lattice_angstrom": [[9.228, 5.328, 0.0], [-9.228, 5.328, 0.0], [0.0, 0.0, 46.35]], "sites_fractional": [["Si", 0.9998, 0.4993, 0.5925], ["Si", 0.1641, 0.8319, 0.5923], ["Si", 0.9991, 0.9998, 0.5911], ["Si", 0.1652, 0.3326, 0.5911], ["Si", 0.332, 0.667, 0.5918], ["Si", 0.3314, 0.1677, 0.5907], ["Si", 0.502, 0.502, 0.5914], ["Si", 0.6656, 0.8322, 0.5903], ["Si", 0.4974, 0.9988, 0.5904], ["Si", 0.668, 0.3342, 0.5905], ["Si", 0.8324, 0.6658, 0.5916], ["Si", 0.8295, 0.1617, 0.5928], ["C", 0.1654, 0.6664, 0.5784], ["C", 0.3303, 0.9991, 0.5781], ["C", 0.1659, 0.1672, 0.5776], ["C", 0.3332, 0.5007, 0.5783], ["C", 0.4979, 0.8328, 0.5777], ["C", 0.4996, 0.3336, 0.5779], ["C", 0.6677, 0.6667, 0.5774], ["C", 0.8328, 0.9993, 0.5777], ["C", 0.6654, 0.1653, 0.5779], ["C", 0.8346, 0.5003, 0.5781], ["C", 0.9993, 0.8326, 0.5782], ["C", 0.9966, 0.3313, 0.5789], ["Si", 0.1662, 0.6666, 0.5374], ["Si", 0.3323, 0.9994, 0.5371], ["Si", 0.1666, 0.1669, 0.537], ["Si", 0.3334, 0.5004, 0.5373], ["Si", 0.4992, 0.833, 0.5369], ["Si", 0.4997, 0.3334, 0.5371], ["Si", 0.6672, 0.6667, 0.537], ["Si", 0.8334, 0.0, 0.5371], ["Si", 0.6667, 0.1662, 0.5371], ["Si", 0.8339, 0.5001, 0.5372], ["Si", 0.9998, 0.8329, 0.5373], ["Si", 0.9988, 0.3328, 0.5376], ["C", 0.1667, 0.5, 0.5235], ["C", 0.3333, 0.8333, 0.5235], ["C", 0.1667, 1.0, 0.5235], ["C", 0.3333, 0.3333, 0.5235], ["C", 0.5, 0.6667, 0.5235], ["C", 0.5, 0.1667, 0.5235], ["C", 0.6667, 0.5, 0.5235], ["C", 0.8333, 0.8333, 0.5235], ["C", 0.6667, 1.0, 0.5235], ["C", 0.8333, 0.3333, 0.5235], ["C", 0.0, 0.6667, 0.5235], ["C", 0.0, 0.1667, 0.5235], ["Si", 0.1667, 0.5, 0.4826], ["Si", 0.3333, 0.8333, 0.4826], ["Si", 0.1667, 1.0, 0.4826], ["Si", 0.3333, 0.3333, 0.4826], ["Si", 0.5, 0.6667, 0.4826], ["Si", 0.5, 0.1667, 0.4826], ["Si", 0.6667, 0.5, 0.4826], ["Si", 0.8333, 0.8333, 0.4826], ["Si", 0.6667, 1.0, 0.4826], ["Si", 0.8333, 0.3333, 0.4826], ["Si", 0.0, 0.6667, 0.4826], ["Si", 0.0, 0.1667, 0.4826], ["C", 0.1667, 0.6667, 0.469], ["C", 0.3333, 0.0, 0.469], ["C", 0.1667, 0.1667, 0.469], ["C", 0.3333, 0.5, 0.469], ["C", 0.5, 0.8333, 0.469], ["C", 0.5, 0.3333, 0.469], ["C", 0.6667, 0.6667, 0.469], ["C", 0.8333, 0.0, 0.469], ["C", 0.6667, 0.1667, 0.469], ["C", 0.8333, 0.5, 0.469], ["C", 0.0, 0.8333, 0.469], ["C", 0.0, 0.3333, 0.469], ["Si", 0.1667, 0.6667, 0.4283], ["Si", 0.3333, 0.0, 0.4283], ["Si", 0.1667, 0.1667, 0.4283], ["Si", 0.3333, 0.5, 0.4283], ["Si", 0.5, 0.8333, 0.4283], ["Si", 0.5, 0.3333, 0.4283], ["Si", 0.6667, 0.6667, 0.4283], ["Si", 0.8333, 0.0, 0.4283], ["Si", 0.6667, 0.1667, 0.4283], ["Si", 0.8333, 0.5, 0.4283], ["Si", 0.0, 0.8333, 0.4283], ["Si", 0.0, 0.3333, 0.4283], ["C", 1.0, 0.5, 0.4148], ["C", 0.1667, 0.8333, 0.4148], ["C", 0.0, 0.0, 0.4148], ["C", 0.1667, 0.3333, 0.4148], ["C", 0.3333, 0.6667, 0.4148], ["C", 0.3333, 0.1667, 0.4148], ["C", 0.5, 0.5, 0.4148], ["C", 0.6667, 0.8333, 0.4148], ["C", 0.5, 1.0, 0.4148], ["C", 0.6667, 0.3333, 0.4148], ["C", 0.8333, 0.6667, 0.4148], ["C", 0.8333, 0.1667, 0.4148], ["Si", 1.0, 0.5, 0.374], ["Si", 0.1667, 0.8333, 0.374], ["Si", 0.0, 0.0, 0.374], ["Si", 0.1667, 0.3333, 0.374], ["Si", 0.3333, 0.6667, 0.374], ["Si", 0.3333, 0.1667, 0.374], ["Si", 0.5, 0.5, 0.374], ["Si", 0.6667, 0.8333, 0.374], ["Si", 0.5, 1.0, 0.374], ["Si", 0.6667, 0.3333, 0.374], ["Si", 0.8333, 0.6667, 0.374], ["Si", 0.8333, 0.1667, 0.374], ["C", 0.1667, 0.6667, 0.3603], ["C", 0.3333, 0.0, 0.3603], ["C", 0.1667, 0.1667, 0.3603], ["C", 0.3333, 0.5, 0.3603], ["C", 0.5, 0.8333, 0.3603], ["C", 0.5, 0.3333, 0.3603], ["C", 0.6667, 0.6667, 0.3603], ["C", 0.8333, 0.0, 0.3603], ["C", 0.6667, 0.1667, 0.3603], ["C", 0.8333, 0.5, 0.3603], ["C", 0.0, 0.8333, 0.3603], ["C", 0.0, 0.3333, 0.3603], ["H", 0.1667, 0.6667, 0.3373], ["H", 0.3333, 0.0, 0.3373], ["H", 0.1667, 0.1667, 0.3373], ["H", 0.3333, 0.5, 0.3373], ["H", 0.5, 0.8333, 0.3373], ["H", 0.5, 0.3333, 0.3373], ["H", 0.6667, 0.6667, 0.3373], ["H", 0.8333, 0.0, 0.3373], ["H", 0.6667, 0.1667, 0.3373], ["H", 0.8333, 0.5, 0.3373], ["H", 0.0, 0.8333, 0.3373], ["H", 0.0, 0.3333, 0.3373], ["Si", 0.9993, 0.4999, 0.9991], ["Si", 0.1668, 0.8333, 0.0001], ["Si", 0.0001, 0.0023, 0.0], ["Si", 0.1692, 0.3363, 0.0012], ["Si", 0.3303, 0.666, 0.9999], ["Si", 0.3357, 0.1659, 0.9999], ["Si", 0.4986, 0.4973, 0.9988], ["Si", 0.6634, 0.8288, 0.0002], ["Si", 0.5024, 0.9994, 0.0002], ["Si", 0.6665, 0.3327, 0.9999], ["Si", 0.8357, 0.6675, 0.0005], ["Si", 0.8376, 0.1698, 0.9991], ["C", 0.1652, 0.6667, 0.0134], ["C", 0.3352, 0.9997, 0.0131], ["C", 0.1684, 0.1669, 0.0133], ["C", 0.3356, 0.502, 0.0133], ["C", 0.4991, 0.8321, 0.0136], ["C", 0.4996, 0.3326, 0.0131], ["C", 0.6659, 0.664, 0.0133], ["C", 0.8322, 0.9997, 0.0122], ["C", 0.6695, 0.1667, 0.0131], ["C", 0.833, 0.4995, 0.0133], ["C", 0.0015, 0.8361, 0.0134], ["C", 0.0009, 0.3339, 0.0136], ["Si", 0.1662, 0.6666, 0.0541], ["Si", 0.3337, 0.9998, 0.0542], ["Si", 0.167, 0.1664, 0.0543], ["Si", 0.3342, 0.5007, 0.0542], ["Si", 0.4996, 0.8329, 0.0543], ["Si", 0.4998, 0.3334, 0.0541], ["Si", 0.6659, 0.6655, 0.0541], ["Si", 0.8331, 0.0, 0.0539], ["Si", 0.6676, 0.1667, 0.0541], ["Si", 0.8332, 0.4997, 0.054], ["Si", 0.0003, 0.834, 0.0543], ["Si", 0.9996, 0.3334, 0.0542], ["C", 0.1667, 0.5, 0.0678], ["C", 0.3333, 0.8333, 0.0678], ["C", 0.1667, 1.0, 0.0678], ["C", 0.3333, 0.3333, 0.0678], ["C", 0.5, 0.6667, 0.0678], ["C", 0.5, 0.1667, 0.0678], ["C", 0.6667, 0.5, 0.0678], ["C", 0.8333, 0.8333, 0.0678], ["C", 0.6667, 1.0, 0.0678], ["C", 0.8333, 0.3333, 0.0678], ["C", 0.0, 0.6667, 0.0678], ["C", 0.0, 0.1667, 0.0678], ["Si", 0.1667, 0.5, 0.1086], ["Si", 0.3333, 0.8333, 0.1086], ["Si", 0.1667, 1.0, 0.1086], ["Si", 0.3333, 0.3333, 0.1086], ["Si", 0.5, 0.6667, 0.1086], ["Si", 0.5, 0.1667, 0.1086], ["Si", 0.6667, 0.5, 0.1086], ["Si", 0.8333, 0.8333, 0.1086], ["Si", 0.6667, 1.0, 0.1086], ["Si", 0.8333, 0.3333, 0.1086], ["Si", 0.0, 0.6667, 0.1086], ["Si", 0.0, 0.1667, 0.1086], ["C", 0.1667, 0.6667, 0.1223], ["C", 0.3333, 0.0, 0.1223], ["C", 0.1667, 0.1667, 0.1223], ["C", 0.3333, 0.5, 0.1223], ["C", 0.5, 0.8333, 0.1223], ["C", 0.5, 0.3333, 0.1223], ["C", 0.6667, 0.6667, 0.1223], ["C", 0.8333, 0.0, 0.1223], ["C", 0.6667, 0.1667, 0.1223], ["C", 0.8333, 0.5, 0.1223], ["C", 0.0, 0.8333, 0.1223], ["C", 0.0, 0.3333, 0.1223], ["Si", 0.1667, 0.6667, 0.163], ["Si", 0.3333, 0.0, 0.163], ["Si", 0.1667, 0.1667, 0.163], ["Si", 0.3333, 0.5, 0.163], ["Si", 0.5, 0.8333, 0.163], ["Si", 0.5, 0.3333, 0.163], ["Si", 0.6667, 0.6667, 0.163], ["Si", 0.8333, 0.0, 0.163], ["Si", 0.6667, 0.1667, 0.163], ["Si", 0.8333, 0.5, 0.163], ["Si", 0.0, 0.8333, 0.163], ["Si", 0.0, 0.3333, 0.163], ["C", 1.0, 0.5, 0.1764], ["C", 0.1667, 0.8333, 0.1764], ["C", 0.0, 0.0, 0.1764], ["C", 0.1667, 0.3333, 0.1764], ["C", 0.3333, 0.6667, 0.1764], ["C", 0.3333, 0.1667, 0.1764], ["C", 0.5, 0.5, 0.1764], ["C", 0.6667, 0.8333, 0.1764], ["C", 0.5, 1.0, 0.1764], ["C", 0.6667, 0.3333, 0.1764], ["C", 0.8333, 0.6667, 0.1764], ["C", 0.8333, 0.1667, 0.1764], ["Si", 1.0, 0.5, 0.2173], ["Si", 0.1667, 0.8333, 0.2173], ["Si", 0.0, 0.0, 0.2173], ["Si", 0.1667, 0.3333, 0.2173], ["Si", 0.3333, 0.6667, 0.2173], ["Si", 0.3333, 0.1667, 0.2173], ["Si", 0.5, 0.5, 0.2173], ["Si", 0.6667, 0.8333, 0.2173], ["Si", 0.5, 1.0, 0.2173], ["Si", 0.6667, 0.3333, 0.2173], ["Si", 0.8333, 0.6667, 0.2173], ["Si", 0.8333, 0.1667, 0.2173], ["C", 0.1667, 0.6667, 0.2309], ["C", 0.3333, 0.0, 0.2309], ["C", 0.1667, 0.1667, 0.2309], ["C", 0.3333, 0.5, 0.2309], ["C", 0.5, 0.8333, 0.2309], ["C", 0.5, 0.3333, 0.2309], ["C", 0.6667, 0.6667, 0.2309], ["C", 0.8333, 0.0, 0.2309], ["C", 0.6667, 0.1667, 0.2309], ["C", 0.8333, 0.5, 0.2309], ["C", 0.0, 0.8333, 0.2309], ["C", 0.0, 0.3333, 0.2309], ["H", 0.1667, 0.6667, 0.254], ["H", 0.3333, 0.0, 0.254], ["H", 0.1667, 0.1667, 0.254], ["H", 0.3333, 0.5, 0.254], ["H", 0.5, 0.8333, 0.254], ["H", 0.5, 0.3333, 0.254], ["H", 0.6667, 0.6667, 0.254], ["H", 0.8333, 0.0, 0.254], ["H", 0.6667, 0.1667, 0.254], ["H", 0.8333, 0.5, 0.254], ["H", 0.0, 0.8333, 0.254], ["H", 0.0, 0.3333, 0.254], ["O", 0.1368, 0.2531, 0.8548], ["Hf", 0.1822, 0.4814, 0.6544], ["Hf", 0.4962, 0.3726, 0.8379], ["O", 0.6254, 0.962, 0.8592], ["Hf", 0.5118, 0.1891, 0.6505], ["O", 0.4884, 0.9987, 0.6266], ["O", 0.333, 0.8578, 0.7066], ["O", 0.5127, 0.1942, 0.9145], ["O", 0.5121, 0.8061, 0.6701], ["O", 0.1579, 0.1717, 0.6865], ["O", 0.1642, 0.3376, 0.6263], ["Hf", 0.4134, 0.0902, 0.7944], ["O", 0.1864, 0.2993, 0.7973], ["O", 0.0879, 0.3944, 0.9089], ["La", 0.089, 0.6246, 0.924], ["Hf", 0.7231, 0.9036, 0.8898], ["Hf", 0.5649, 0.5161, 0.772], ["O", 0.1688, 0.6629, 0.6727], ["O", 0.814, 0.142, 0.6278], ["La", 0.8024, 0.3563, 0.7795], ["O", 0.4237, 0.9807, 0.7584], ["O", 0.6486, 0.8104, 0.9648], ["O", 0.2084, 0.1937, 0.9208], ["O", 0.7775, 0.8035, 0.8577], ["O", 0.6767, 0.379, 0.8453], ["Hf", 0.1375, 0.6954, 0.7171], ["O", 0.3271, 0.0252, 0.6713], ["O", 0.327, 0.673, 0.9646], ["O", 0.1216, 0.8784, 0.9049], ["O", 0.9119, 0.5542, 0.6972], ["O", 0.104, 0.9626, 0.8514], ["La", 0.321, 0.9487, 0.8684], ["O", 0.1208, 0.7177, 0.8575], ["Hf", 0.4568, 0.7942, 0.7653], ["O", 0.6194, 0.1338, 0.8023], ["O", 0.0597, 0.3836, 0.6876], ["O", 0.656, 0.316, 0.9649], ["O", 0.5866, 0.5703, 0.8178], ["O", 0.6571, 0.828, 0.6252], ["O", 0.7571, 0.5104, 0.7549], ["Hf", 0.7201, 0.0465, 0.823], ["O", 0.8494, 0.1789, 0.9623], ["La", 0.7851, 0.8352, 0.7192], ["Hf", 0.6982, 0.6784, 0.9384], ["Hf", 0.1809, 0.442, 0.771], ["O", 0.4071, 0.5794, 0.7738], ["O", 0.6086, 0.8587, 0.7996], ["O", 0.5823, 0.8407, 0.7347], ["Hf", 0.3492, 0.343, 0.7034], ["O", 0.5153, 0.5139, 0.6263], ["O", 0.9129, 0.1037, 0.8975], ["O", 0.6393, 0.9963, 0.9175], ["Hf", 0.7602, 0.776, 0.8117], ["O", 0.0075, 0.0175, 0.9633], ["O", 0.7293, 0.7235, 0.7705], ["O", 0.6583, 0.249, 0.7316], ["Hf", 0.4732, 0.8173, 0.9369], ["O", 0.2321, 0.6468, 0.7486], ["O", 0.9893, 0.0466, 0.739], ["O", 0.5647, 0.7258, 0.9117], ["O", 0.0104, 0.005, 0.6261], ["Hf", 0.9879, 0.2774, 0.872], ["O", 0.1612, 0.8298, 0.6288], ["Hf", 0.1529, 0.9948, 0.9401], ["Hf", 0.1433, 0.0239, 0.6573], ["O", 0.5822, 0.0797, 0.6775], ["O", 0.3281, 0.7996, 0.9091], ["O", 0.3249, 0.6693, 0.6278], ["O", 0.0111, 0.5099, 0.6287], ["O", 0.9202, 0.7236, 0.8193], ["O", 0.6436, 0.4898, 0.9205], ["O", 0.9982, 0.4996, 0.9644], ["Hf", 0.7145, 0.9973, 0.6598], ["O", 0.335, 0.1587, 0.9636], ["O", 0.3117, 0.8854, 0.8149], ["O", 0.8263, 0.081, 0.6971], ["O", 0.666, 0.3299, 0.6258], ["O", 0.192, 0.0367, 0.7876], ["O", 0.8853, 0.5864, 0.8889], ["Hf", 0.4374, 0.3219, 0.9288], ["O", 0.5122, 0.3186, 0.7908], ["O", 0.8414, 0.679, 0.9655], ["O", 0.3325, 0.1462, 0.7278], ["O", 0.499, 0.4894, 0.9628], ["Hf", 0.1043, 0.7172, 0.816], ["O", 0.0718, 0.5339, 0.7984], ["Hf", 0.1194, 0.1204, 0.8227], ["O", 0.6744, 0.5927, 0.6883], ["Hf", 0.041, 0.2295, 0.9354], ["O", 0.8384, 0.6608, 0.6272], ["O", 0.8686, 0.246, 0.8376], ["O", 0.0686, 0.8069, 0.7398], ["Hf", 0.7, 0.4004, 0.8877], ["O", 0.3317, 0.1638, 0.6269], ["Hf", 0.3556, 0.8473, 0.6601], ["Hf", 0.0035, 0.2291, 0.716], ["O", 0.9727, 0.3238, 0.7523], ["O", 0.1647, 0.8442, 0.9644], ["O", 0.7984, 0.2975, 0.9038], ["Hf", 0.6736, 0.1778, 0.9372], ["O", 0.8976, 0.0084, 0.8147], ["O", 0.5135, 0.4505, 0.7316], ["O", 0.1709, 0.3385, 0.9663], ["O", 0.2193, 0.3499, 0.7342], ["Hf", 0.9531, 0.7882, 0.8726], ["Hf", 0.973, 0.655, 0.656], ["Hf", 0.701, 0.4483, 0.7134], ["O", 0.849, 0.8217, 0.9108], ["Hf", 0.5831, 0.6606, 0.6579], ["O", 0.0353, 0.8374, 0.6786], ["Hf", 0.147, 0.0125, 0.7463], ["Hf", 0.4745, 0.0801, 0.7158], ["O", 0.3663, 0.4996, 0.6759], ["O", 0.77, 0.8493, 0.6713], ["O", 0.5137, 0.9979, 0.9644], ["O", 0.474, 0.3691, 0.881], ["O", 0.5184, 0.2954, 0.6872], ["O", 0.3587, 0.1565, 0.8337]]}, "definitions": "The barrier for holes is the channel's valence edge less the insulator's, and that for electrons is the insulator's conduction edge less the channel's. By our own rule, the glass's valence edge passes over one filled level for every 20 anions, which in oxides usually puts it 0.2 to 0.7 eV under the highest, and with nitrogen can put it further. Its conduction edge passes over up to as many empty levels that are spread over fewer than ten atoms.", "run_times": ["r²SCAN and HSE06 on the channel's crystal (8 atoms): 8 s on 16 vCPUs (Intel Xeon).", "melt, quench and vibrations of the glass with PET-MAD, 6 runs (106 atoms): 1,339 to 1,938 s each on 4 vCPUs (AMD EPYC).", "r²SCAN relaxation of the glass in the DFT code, 6 runs (106 atoms): 173 to 441 s each on 16 vCPUs (AMD EPYC, Intel Xeon).", "levels of the glass in the DFT code, once with HSE06 and twice with dielectric-dependent PBE0, 6 runs (106 atoms): 516 to 2,639 s each on 16 vCPUs (AMD EPYC, Intel Xeon).", "melt and quench of the insulator on the channel with PET-MAD, 10 runs (286 atoms): 1,060 to 1,628 s each on 16 vCPUs (AMD EPYC, Intel Xeon).", "r²SCAN relaxation of the stack in the DFT code, 10 runs (382 atoms): 290 to 804 s each on 16 vCPUs (AMD EPYC, Intel Xeon)."]}